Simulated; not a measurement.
{"formula": "Mg2Cr3TiS8", "space_group": "R-3m", "property": "magnetic ordering temperature, exchange couplings and magnons", "method": {"name": "r²SCAN fit to collinear orders' energies, with a classical Monte Carlo", "program": "The DFT code and UppASD 6.0.2", "known_error": "On insulators in our tests, it came within a quarter of the measured ordering temperature for 8 of 17, and was mostly too high."}, "notes": ["The couplings are from the energies of collinear orders, with the relaxed crystal held. 20 runs were made, in cells of up to 28 atoms. The k-meshes have 32 to 64 points.", "The magnons are from linear spin-wave theory without anisotropy.", "The Curie–Weiss temperature is much rougher than an ordering temperature, and can have the wrong sign where couplings compete.", "A coupling's neighbours are the number of such pairs that an atom of its first site has, on average.", "For Cr, Mn, Fe and Ni, r²SCAN's couplings are about 1.2 to 2.2 times too strong (judging by Alaei et al., arXiv:2504.15764). Classical spins order too low, which partly hides that in the temperature.", "The remaining notes are on the crystal's structure and ground state.", "r²SCAN can choose the wrong magnetic order, or give one to a crystal that really has none."], "caution": "Some of these results are doubtful; see the notes after them.", "values": {"curie_temperature_K": 110, "mean_field_temperature_K": 182, "curie_weiss_temperature_K": 164, "model_keeps_the_order": true, "magnon_bandwidth_meV": 93, "spin_wave_stiffness_meV_Å2": 63, "exchange_stiffness_pJ_per_m": 0.94, "mean_spins_with_what_they_induce_μB": {"Cr": 3.0, "Ti": 1.0}, "chief_couplings": [{"pair": "Cr–Ti", "distance_Å": 3.61, "neighbours": 2, "J_meV": 6.7}, {"pair": "Cr–Cr", "distance_Å": 3.63, "neighbours": 4, "J_meV": 10.2}, {"pair": "Cr–Cr", "distance_Å": 7.22, "neighbours": 4, "J_meV": -0.27}, {"pair": "Cr–Cr", "distance_Å": 7.26, "neighbours": 4, "J_meV": -1.2}, {"pair": "Ti–Ti", "distance_Å": 7.22, "neighbours": 6, "J_meV": 0.5}]}, "structure": {"cell": {"a": 7.256, "c": 17.653}, "sites": [["Mg", "6c", 0, 0, 0.3759], ["Cr", "9d", 0.5, 0, 0.5], ["Ti", "3a", 0, 0, 0], ["S", "6c", 0, 0, 0.2376], ["S", "18h", 0.1523, 0.8477, 0.0893]], "relaxed_in": "r²SCAN", "starting_structure": "a calculated one from the Materials Project"}, "ground_state": {"method": "r²SCAN", "program": "dft", "energy_above_hull_meV_per_atom": 27, "magnetic_order": "ferromagnetic"}, "notes_on_the_results": {"notes": ["They are fitted to E = −Σ J e·e over pairs of unit vectors, so a positive J favours parallel spins. There are 11 couplings, out to 7.3 Å, which take in those of longer bonds. Of the couplings, 6 are too small to tell from none, and taken as none. The fit misses the energies by 0.41 meV per spin, where those energies span 35 meV per spin. With only 7 of the couplings it misses by 0.69, so the others may be standing in for something else, and the results are rough.", "All of one atom's couplings add up to: Cr +48.4, Ti +43.1 meV.", "In the model this order is stable against every small turn, so no spiral, canting or other order lies lower.", "With the same couplings, quantum spins that all had one S would have mean-field and Curie–Weiss temperatures (S + 1)/S times as large as these classical ones. But the model's moments differ in size, and if the real spins do too, no such factor holds.", "The remaining notes are on the crystal's structure and ground state.", "Without a U, the gap in r²SCAN of a compound with moments on an open d shell can be several times too narrow."]}, "run_times": {"this_property": ["r²SCAN single point, 6 runs (spin-polarised): from 14 s to 31 s (both of those: 14 atoms, 4×4×4 k-mesh) on 4 vCPUs (AMD EPYC), summing to 2.3 min.", "r²SCAN single point, 14 runs (28 atoms, spin-polarised): from 12 s to 64 s (both of those: 36 k-points) on 16 vCPUs (AMD EPYC), summing to 6.0 min.", "UppASD, classical Heisenberg Monte Carlo temperature scan with the model's ground state and spin waves (4 spins and 27 couplings per cell, supercells of some thousands of spins): 22 s on 16 vCPUs (AMD EPYC).", "Together these used 1.8 vCPU-hours."]}}